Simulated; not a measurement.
{"material": "Rh(001) on SrO-ended SrTiO₃(001) (cubic perovskite structure)", "family": "metal films on oxides and halides", "design": {"metal": "Rh(001)", "substrate": "SrTiO3(001):SrO"}, "interface": "Rh(001) on SrO-ended SrTiO₃(001) (cubic perovskite structure)", "metal_structure": "fcc", "model": "A clean film on a clean face, at 0 K. It is strained to a common cell with at least six of its atoms to a layer, and never to a smaller one or a multiple of that, even where the two lattices match, so it usually meets the face at many different sites. The work of adhesion is the work to part them, or twice the metal's surface energy if that is less. The contact angle follows from it by the Young–Dupré equation.", "method": "r²SCAN+rVV10 with PAW at 450 eV, in the DFT code. The learned potential PET-MAD searched for the face's reconstruction and the film's placing, and DFT relaxed the lowest that it found, with the ceramic's lower half held and the film's outer layers rigid. There is no dipole correction. Each material's crystal and surface energy, and an insulator's band edges, were calculated once beforehand, and aren't among this design's timed runs.", "check_against_measurements": {"summary": "The work of adhesion was compared with published wetting, mostly read at second hand (Harding 1970, Ogino 1973, Li 1992, Gladkikh 2015, and others). Nearly all is of liquid drops, whose works were divided by 0.78, the median ratio of the liquids' measured tensions to the calculated surface energies. On 46 pairs, changes were 0.73 J/m² off, against 0.84 for predicting none, but changes of substrate alone were no better than predicting none, and Fe, Co and Ni on silica came out about 1 J/m² too low. So the least change is supported only for a change of metal. A single contact angle, fitted to all pairs, does better, at 0.60. Pairs that reacted in the laboratory were left out, though some are allowed here, such as Ti on MgO. The angle was not scored, and the height and the barrier are unchecked. Three pairs that were found later, on Y₂O₃ and BaTiO₃, were missed by 0.4 to 0.6 J/m², and leave those figures nearly as they are. Only 16 of the listed crystals were compared, so the rest are unchecked, as are films of Sb, Bi and compounds.", "properties": {"work of adhesion": {"bar": "missed, with an error in a change of 0.73 J/m² where at most 0.45 was allowed, and 73% of signs right where 80% were needed", "least_change_taken_as_resolved": "0.8 J/m²"}}, "failed": {"a work of adhesion's change between two substrates": "an error in a change of 0.68 J/m², against a bar of 0.45 and 0.60 for predicting no change"}}, "known_limit": "The work to part is the strained film's, while the metal's surface energy is the unstrained one. The contact angle, the cap on the work of adhesion and any interface energy therefore mix the two, and may be biased where the strain changes the film's area by over 5%, as it does in this cell. The size of that bias wasn't calculated.", "warnings": ["A barrier below about 1 eV may be no barrier at all, since r²SCAN's Fermi level stops near its own conduction edge, which lies up to 0.8 eV below HSE06's.", "There is no Hubbard U, and no spin unless the metal is a magnet, so electrons that pass to the oxide's cations are poorly described."], "work_of_adhesion_J_per_m2": 1.22, "work_to_part_J_per_m2": 1.22, "work_to_part_before_sides_relax_J_per_m2": 1.67, "work_to_part_by_PET_MAD_J_per_m2": 0.77, "given_back_as_sides_relax_J_per_m2": {"film": 0.37, "ceramic": 0.08}, "contact_angle_degrees": 127, "metal_surface_energy_J_per_m2": 3.08, "ceramic_surface_energy_mean_of_both_faces_J_per_m2": 1.43, "first_layer_above_highest_ceramic_atom_angstrom": 2.34, "first_layer_to_nearest_ceramic_atom": {"Rh–Sr": {"least_angstrom": 2.8, "mean_angstrom": 3.05, "film_atoms": 9, "film_atoms_near_the_least": 9, "near_means_within_angstrom": 0.35}, "Rh–O": {"least_angstrom": 2.2, "mean_angstrom": 2.87, "film_atoms": 9, "film_atoms_near_the_least": 4, "near_means_within_angstrom": 0.35}, "Rh–Ti": {"least_angstrom": 4.12, "mean_angstrom": 4.6, "film_atoms": 9, "film_atoms_near_the_least": 4, "near_means_within_angstrom": 0.35}}, "in_the_top_angstrom_of_a_cell_of_the_bare_face": "1 O and 1 Sr", "area_angstrom2": 60.7, "film_principal_strains": [-0.0301, -0.0301], "angle_as_laid_between_film_shortest_in_plane_bond_and_face_shortest_repeat_degrees": 0.0, "k_mesh": [3, 3, 1], "electron_barrier_with_HSE06_edges_eV": 0.95, "ceramic_HSE06_gap_on_its_mesh_eV": 3.36, "barrier_range_over_the_middle_atoms_eV": 0.1, "barrier_definition": "The bulk's HSE06 conduction edge, lined up on the electrostatic potential at the slab's middle atoms, less the slab's r²SCAN+rVV10 Fermi level. The range is the span of those atoms' line-ups. That span is between single sites of a thin, relaxed slab, and isn't the mean's error. In 173 test designs the innermost atoms alone moved the mean by at most about 0.25 eV.", "bulk_HSE06_and_r2SCAN_edges_seconds_on_16_CPUs": 19, "structure_relaxed_by_PET_MAD": {"cell_angstrom": [[7.794, 0.0, 0.0], [0.0, 7.794, 0.0], [0.0, 0.0, 28.974]], "elements": ["Sr", "Sr", "Sr", "Sr", "O", "O", "O", "O", "Ti", "Ti", "Ti", "Ti", "O", "O", "O", "O", "O", "O", "O", "O", "Sr", "Sr", "Sr", "Sr", "O", "O", "O", "O", "Ti", "Ti", "Ti", "Ti", "O", "O", "O", "O", "O", "O", "O", "O", "Sr", "Sr", "Sr", "Sr", "O", "O", "O", "O", "Ti", "Ti", "Ti", "Ti", "O", "O", "O", "O", "O", "O", "O", "O", "Rh", "Rh", "Rh", "Rh", "Rh", "Rh", "Rh", "Rh", "Rh", "Rh", "Rh", "Rh", "Rh", "Rh", "Rh", "Rh", "Rh", "Rh", "Rh", "Rh", "Rh", "Rh", "Rh", "Rh", "Rh", "Rh", "Rh", "Rh", "Rh", "Rh", "Rh", "Rh", "Rh", "Rh", "Rh", "Rh"], "positions_angstrom": [[-0.004, 7.794, 15.069], [-0.002, 3.898, 14.926], [3.892, 7.794, 15.102], [3.895, 3.897, 15.07], [1.835, 5.734, 15.272], [1.838, 2.062, 15.274], [5.961, 5.732, 15.271], [5.956, 2.062, 15.271], [1.941, 5.844, 13.336], [1.941, 1.952, 13.336], [5.843, 5.844, 13.335], [5.842, 1.952, 13.336], [0.001, 5.863, 13.205], [0.001, 1.931, 13.209], [3.898, 5.856, 13.368], [3.898, 1.938, 13.365], [1.96, 7.795, 13.367], [1.966, 3.897, 13.207], [5.835, 7.794, 13.367], [5.83, 3.897, 13.206], [-0.002, 0.0, 11.299], [-0.002, 3.897, 11.286], [3.894, 0.0, 11.297], [3.895, 3.896, 11.299], [1.983, 5.879, 11.342], [1.981, 1.915, 11.341], [5.813, 5.878, 11.342], [5.814, 1.915, 11.341], [1.948, 5.846, 9.406], [1.948, 1.949, 9.406], [5.846, 5.846, 9.406], [5.846, 1.949, 9.406], [0.0, 5.846, 9.406], [0.0, 1.949, 9.406], [3.897, 5.846, 9.406], [3.897, 1.949, 9.406], [1.948, 0.0, 9.406], [1.948, 3.897, 9.406], [5.846, 0.0, 9.406], [5.846, 3.897, 9.406], [0.014, 0.015, 7.338], [0.014, 3.912, 7.338], [3.911, 0.015, 7.338], [3.911, 3.912, 7.338], [1.937, 5.836, 7.431], [1.937, 1.939, 7.431], [5.834, 5.836, 7.431], [5.834, 1.939, 7.431], [1.996, 5.894, 5.595], [1.996, 1.997, 5.595], [5.893, 5.894, 5.595], [5.893, 1.997, 5.595], [7.748, 5.808, 5.501], [7.748, 1.911, 5.501], [3.851, 5.808, 5.501], [3.851, 1.911, 5.501], [1.906, 7.754, 5.5], [1.906, 3.857, 5.5], [5.803, 7.754, 5.5], [5.803, 3.857, 5.5], [3.898, 5.22, 17.833], [3.897, 2.577, 17.834], [3.889, 7.796, 17.927], [1.402, 5.296, 17.341], [1.398, 2.503, 17.343], [1.312, 7.796, 17.832], [6.397, 5.298, 17.339], [6.396, 2.497, 17.338], [6.463, 7.795, 17.831], [5.214, 6.471, 19.688], [5.251, 3.9, 19.596], [5.214, 1.329, 19.687], [2.56, 6.469, 19.685], [2.527, 3.9, 19.588], [2.56, 1.329, 19.685], [-0.011, 6.436, 19.593], [-0.008, 3.899, 19.111], [-0.01, 1.365, 19.591], [3.887, 5.198, 21.58], [3.887, 2.6, 21.58], [3.887, 7.796, 21.58], [1.289, 5.198, 21.58], [1.289, 2.6, 21.58], [1.289, 7.796, 21.58], [6.485, 5.198, 21.58], [6.485, 2.6, 21.58], [6.485, 7.796, 21.58], [5.186, 6.497, 23.474], [5.186, 3.899, 23.474], [5.186, 1.301, 23.474], [2.588, 6.497, 23.474], [2.588, 3.899, 23.474], [2.588, 1.301, 23.474], [-0.01, 6.497, 23.474], [-0.01, 3.899, 23.474], [-0.01, 1.301, 23.474]]}, "structure_relaxed_by_DFT": {"cell_angstrom": [[7.794, 0.0, 0.0], [0.0, 7.794, 0.0], [0.0, 0.0, 28.974]], "elements": ["Sr", "Sr", "Sr", "Sr", "O", "O", "O", "O", "Ti", "Ti", "Ti", "Ti", "O", "O", "O", "O", "O", "O", "O", "O", "Sr", "Sr", "Sr", "Sr", "O", "O", "O", "O", "Ti", "Ti", "Ti", "Ti", "O", "O", "O", "O", "O", "O", "O", "O", "Sr", "Sr", "Sr", "Sr", "O", "O", "O", "O", "Ti", "Ti", "Ti", "Ti", "O", "O", "O", "O", "O", "O", "O", "O", "Rh", "Rh", "Rh", "Rh", "Rh", "Rh", "Rh", "Rh", "Rh", "Rh", "Rh", "Rh", "Rh", "Rh", "Rh", "Rh", "Rh", "Rh", "Rh", "Rh", "Rh", "Rh", "Rh", "Rh", "Rh", "Rh", "Rh", "Rh", "Rh", "Rh", "Rh", "Rh", "Rh", "Rh", "Rh", "Rh"], "positions_angstrom": [[-0.002, 7.794, 15.033], [-0.002, 3.897, 14.907], [3.896, 7.794, 15.038], [3.895, 3.897, 15.033], [1.827, 5.726, 15.253], [1.827, 2.068, 15.254], [5.963, 5.726, 15.253], [5.963, 2.068, 15.254], [1.94, 5.839, 13.313], [1.94, 1.955, 13.313], [5.851, 5.838, 13.313], [5.851, 1.955, 13.313], [-0.002, 5.863, 13.19], [-0.002, 1.931, 13.19], [3.895, 5.856, 13.343], [3.895, 1.938, 13.343], [1.957, 7.794, 13.343], [1.964, 3.897, 13.19], [5.834, 7.794, 13.343], [5.826, 3.897, 13.19], [-0.001, -0.0, 11.285], [-0.001, 3.897, 11.27], [3.896, -0.0, 11.286], [3.896, 3.897, 11.285], [1.977, 5.875, 11.335], [1.977, 1.918, 11.335], [5.814, 5.875, 11.335], [5.814, 1.918, 11.335], [1.948, 5.846, 9.406], [1.948, 1.949, 9.406], [5.846, 5.846, 9.406], [5.846, 1.949, 9.406], [0.0, 5.846, 9.406], [0.0, 1.949, 9.406], [3.897, 5.846, 9.406], [3.897, 1.949, 9.406], [1.948, 0.0, 9.406], [1.948, 3.897, 9.406], [5.846, 0.0, 9.406], [5.846, 3.897, 9.406], [0.014, 0.015, 7.338], [0.014, 3.912, 7.338], [3.911, 0.015, 7.338], [3.911, 3.912, 7.338], [1.937, 5.836, 7.431], [1.937, 1.939, 7.431], [5.834, 5.836, 7.431], [5.834, 1.939, 7.431], [1.996, 5.894, 5.595], [1.996, 1.997, 5.595], [5.893, 5.894, 5.595], [5.893, 1.997, 5.595], [7.748, 5.808, 5.501], [7.748, 1.911, 5.501], [3.851, 5.808, 5.501], [3.851, 1.911, 5.501], [1.906, 7.754, 5.5], [1.906, 3.857, 5.5], [5.803, 7.754, 5.5], [5.803, 3.857, 5.5], [3.893, 5.237, 17.771], [3.894, 2.562, 17.771], [3.895, 7.796, 17.842], [1.356, 5.259, 17.348], [1.356, 2.539, 17.35], [1.335, 7.796, 17.771], [6.43, 5.258, 17.349], [6.432, 2.54, 17.35], [6.454, 7.796, 17.771], [5.219, 6.472, 19.622], [5.229, 3.899, 19.518], [5.219, 1.326, 19.622], [2.57, 6.472, 19.622], [2.56, 3.899, 19.52], [2.57, 1.326, 19.622], [-0.002, 6.462, 19.52], [-0.003, 3.9, 19.318], [-0.002, 1.338, 19.518], [3.894, 5.198, 21.516], [3.894, 2.6, 21.516], [3.894, 7.796, 21.516], [1.296, 5.198, 21.516], [1.296, 2.6, 21.516], [1.296, 7.796, 21.516], [6.492, 5.198, 21.516], [6.492, 2.6, 21.516], [6.492, 7.796, 21.516], [5.193, 6.497, 23.41], [5.193, 3.899, 23.41], [5.193, 1.301, 23.41], [2.595, 6.497, 23.41], [2.595, 3.899, 23.41], [2.595, 1.301, 23.41], [-0.003, 6.497, 23.41], [-0.003, 3.899, 23.41], [-0.003, 1.301, 23.41]]}, "run_times": ["search of a film's placings with PET-MAD (96 atoms): 68 s on 16 vCPUs (AMD EPYC).", "r²SCAN+rVV10 relaxation of a slab, 5 runs (36 to 96 atoms): 16 to 188 s each on 16 vCPUs (AMD EPYC).", "r²SCAN+rVV10 levels of a slab (96 atoms): 70 s on 16 vCPUs (AMD EPYC)."]}